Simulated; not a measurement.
{"formula": "Re3B", "space_group": "Cmcm", "property": "the elastic constants, and the bulk, shear and Young's moduli, in a hybrid", "method": {"name": "small strains in a hybrid, starting from the crystal as relaxed in HSEsol", "program": "dft", "run_in": "HSEsol", "as_run": ["The DFT code strained the relaxed crystal in HSEsol. Its stresses are corrected for a coarse k-mesh by runs of r²SCAN. r²SCAN has next to no gap there, so a second coarse mesh checks that correction."], "by_quantity": ["elastic constant C₁₁, elastic constant C₁₂, elastic constant C₁₃, elastic constant C₃₃, elastic constant C₄₄, elastic constant C₆₆: HSEsol; from a calculation that gave no moduli"], "in_general": "The crystal is strained slightly along each independent direction, in the hybrid that relaxed it and its own magnetic order. Each cell's atoms are relaxed on a coarse k-mesh, and r²SCAN's change of stress on a fine one corrects for that, except in a magnetic or correlated insulator, or where a strain nearly closes r²SCAN's gap. The moduli are Hill's means at 0 K. The DFT code relaxes the crystal and each strained cell's atoms, and gives the stresses. Our own scripts combine them and fit the constants.", "caveats": ["Those differ slightly, which adds to the error of any difference between the runs, and can by itself fail a check.", "This is the usual orthorhombic Re₃B. A monoclinic form has been made under high pressure, of which we have no coordinates."]}, "caution": "Some of these results are doubtful; see the notes after them.", "values": {"bulk_modulus_in_GPa": null, "shear_modulus_in_GPa": null, "Young's_modulus_in_GPa": null}, "structure": {"cell": {"a": 2.872, "b": 9.269, "c": 7.218}, "sites": [["Re", "4c", 0, 0.0754, 0.25], ["Re", "8f", 0, 0.3671, 0.065], ["B", "4c", 0, 0.7547, 0.25]], "relaxed_in": "HSEsol", "starting_structure": "a measured one from the Crystallography Open Database"}, "notes_on_the_results": {"notes": ["The DFT code strained the relaxed crystal in HSEsol. Its stresses are corrected for a coarse k-mesh by runs of r²SCAN. r²SCAN has next to no gap there, so a second coarse mesh checks that correction.", "Elastic constants in GPa (atoms relaxed under strains of about 2%, x along a and y in the plane of a and b): C₁₁ = 663, C₁₂ = 307, C₁₃ = 315, C₂₂ = 672, C₂₃ = 312, C₃₃ = 635, C₄₄ = −35.6, C₅₅ = 286, C₆₆ = 269.", "The crystal is mechanically unstable, and has no moduli: the strain ε₄ lowers its energy.", "A strain moves atoms by up to 0.09 Å, so a constant may depend on the strain's size.", "With 192 k-points on the coarse mesh in place of 144, it isn't clearly stable either."], "on_the_method": {"caveats": ["The crystal is mechanically unstable, and has no moduli: the strain ε₄ lowers its energy.", "With 192 k-points on the coarse mesh in place of 144, it isn't clearly stable either."]}}, "run_times": {"this_calculation": ["r²SCAN relaxation in a fixed cell for the elastic constants, 7 runs (8 atoms, 5,290 k-points): from 69 s to 7.1 min (both of those: 6 steps) on 16 vCPUs, summing to 21 min.", "HSEsol relaxation in a fixed cell for the elastic constants, 6 runs (8 atoms, 144 k-points): from 2.0 min to 3.6 min (both of those: 6 steps) on 16 vCPUs, summing to 15 min.", "r²SCAN single point for the elastic constants, 12 runs (8 atoms): from 4 s (144 k-points) to 25 s (192 k-points) on 4 vCPUs, summing to 3.0 min.", "r²SCAN single point for the elastic constants, 6 runs (8 atoms, 5,290 k-points): 19 to 62 s each on 16 vCPUs, summing to 4.3 min.", "HSEsol single point for the elastic constants, 6 runs (8 atoms, 192 k-points): 35 s to 2.3 min each on 16 vCPUs, summing to 7.2 min.", "Together these used 13 vCPU-hours."]}}